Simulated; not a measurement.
{"formula": "CsGdCdSe3", "space_group": "Cmcm", "property": "Mössbauer parameters", "of": {"nucleus": "155Gd"}, "method": {"name": "r²SCAN+rVV10", "program": "dft", "known_error": "In our tests its isomer shifts missed 17 measured ones by 0.02 mm/s on average, of a range of 0.7."}, "notes": ["The parameters are for atoms at rest. Velocities are for the γ ray of 86.5 keV. The coupling is eQVzz, for the ground level's tabulated quadrupole moment Q of +1270 mb (Stone, IAEA, INDC(NDS)-0833, 2021).", "The isomer shift is against a source in SmPd₃, from the density at the nucleus by a straight line that is fitted to the measured shifts of 17 sites. Thirteen of those sites are in closely related silicides, and none is in an oxide. In our tests on three metals, Vzz was 0.4 to 1.6 times the measured one.", "Spin–orbit coupling is left out, which can move the gradients at and beside Gd. In our tests it moved some heavy elements' by next to nothing, and Bi's in Bi₂Se₃ by over half.", "The gradients are those of the magnetic state, whose order, uneven filling of the orbitals or slight distortion can give a site a gradient or an asymmetry that the structure's symmetry forbids.", "The remaining notes are on the crystal's structure and ground state.", "The gap in r²SCAN+rVV10 is typically 20 to 30% too narrow, by our tests.", "r²SCAN+rVV10 can choose the wrong magnetic order, or give one to a crystal that really has none."], "structure": {"cell": {"a": 4.281, "b": 15.797, "c": 11.156}, "sites": [["Cs", "4c", 0, 0.2571, 0.25], ["Gd", "4a", 0, 0, 0], ["Cd", "4c", 0, 0.5423, 0.25], ["Se", "4c", 0, 0.9403, 0.25], ["Se", "8f", 0, 0.3782, 0.5463]], "relaxed_in": "r²SCAN+rVV10", "starting_structure": "a measured one from the Crystallography Open Database"}, "values": {"sites": {"Gd": {"isomer_shift_mm_per_s": 0.53, "quadrupole_coupling_mm_per_s": 3.25, "Vzz_1e21_V_per_m2": 7.38, "asymmetry": 0.47, "Vzz_axis": "along c"}}}, "ground_state": {"method": "r²SCAN+rVV10", "program": "dft", "energy_above_hull_meV_per_atom": 0, "magnetic_order": "antiferromagnetic"}, "notes_on_the_results": {"notes": ["No hyperfine field is given, since in our tests at Eu and Gd its contact part was 3 to 8 times the whole measured field."]}, "run_times": {"this_property": ["r²SCAN+rVV10 single point with electric field gradients (24 atoms, 72 k-points, spin-polarised): 1.7 min on 16 vCPUs (AMD EPYC)."]}}